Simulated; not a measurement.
{"formula": "K2BrF8", "space_group": "C2/m", "property": "a calculation that gave no result", "of": {"calculation": "the spins' linear response", "settings": {"transition": "Curie", "functional": "r2SCAN"}}, "method": {"name": "the spins' linear response, for the crystal as relaxed in r²SCAN", "program": "dft"}, "notes": ["The remaining notes are on the crystal's structure and ground state.", "Where the moments lie on non-metals, the gap in r²SCAN can be far narrower than a hybrid functional's.", "r²SCAN can choose the wrong magnetic order, or give one to a crystal that really has none."], "caution": "The crystal's structure or ground state is in some doubt; see the notes after the results.", "structure": {"cell": {"a": 10.998, "b": 8.02, "c": 4.905, "beta": 113.83}, "sites": [["K", "4i", 0.331, 0, 0.6949], ["Br", "2a", 0, 0, 0], ["F", "4i", 0.1073, 0, 0.7885], ["F", "4i", 0.4301, 0, 0.2947], ["F", "8j", 0.1116, 0.165, 0.2527]], "relaxed_in": "r²SCAN", "starting_structure": "a calculated one from the Alexandria database"}, "ground_state": {"method": "r²SCAN", "program": "dft", "energy_above_hull_meV_per_atom": 36, "magnetic_order": "ferromagnetic", "kind_of_order_is_decided_in_this_method": false}, "notes_on_the_results": {"notes": ["The calculation in r²SCAN gave no ordering temperature. The response couldn't be completed, as happens where a moment dies on the finer mesh or the state is unstable, so there are no values.", "The remaining notes are on the crystal's structure and ground state.", "The magnetic order is undecided, since the lowest states are too close to rank with confidence."]}, "run_times": {"this_calculation": ["r²SCAN single point (11 atoms, 90 k-points, spin-polarised, light settings): 16 s on 4 vCPUs (Intel Xeon).", "r²SCAN single point with exchange couplings, stopped by an error (11 atoms, 108 k-points, spin-polarised): 78 s on 16 vCPUs (Intel Xeon).", "Together these used 22 vCPU-minutes."]}}